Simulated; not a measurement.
{"formula": "CaAl2O4", "space_group": "Pnma", "property": "a calculation that gave no result", "of": {"calculation": "a search for hops in a learned potential", "settings": {"ion": "O", "by": "interstitial"}}, "method": {"name": "a search for hops in a learned potential, for the crystal as relaxed in r²SCAN", "program": "UPET 0.3.1, and the DFT code"}, "notes": ["The remaining notes are on the crystal's structure and ground state.", "The measured crystal that matches it was made under high pressure, and may be only metastable at normal pressure.", "A real form can lie above another if it is made at high pressure or temperature. DFT can also misrank two forms, as r²SCAN puts rutile above anatase, and hcp Co above bcc.", "The gap in r²SCAN is typically 20 to 30% too narrow, by our tests."], "caution": "The crystal's structure or ground state is in some doubt; see the notes after the results.", "structure": {"cell": {"a": 8.907, "b": 2.867, "c": 10.314}, "sites": [["Ca", "4c", 0.2421, 0.25, 0.1559], ["Al", "4c", 0.0617, 0.25, 0.3891], ["Al", "4c", 0.0814, 0.25, 0.8973], ["O", "4c", 0.0774, 0.25, 0.5719], ["O", "4c", 0.2968, 0.25, 0.8466], ["O", "4c", 0.3857, 0.25, 0.5196], ["O", "4c", 0.4738, 0.25, 0.2845]], "relaxed_in": "r²SCAN", "starting_structure": "a measured one from the Crystallography Open Database"}, "ground_state": {"method": "r²SCAN", "program": "dft", "energy_above_hull_meV_per_atom": 32, "magnetic_order": "none"}, "notes_on_the_results": {"notes": ["No barrier is given for interstitial O, since the search in the learned potential failed to reach the saddle of a hop that may decide the barrier, and a second search, in PET-OMat, gave no sound path either. So DFT had no sound path to calculate. The search ran in the learned potential PET-MAD, in a supercell of 84 atoms that repeats every 8.6 Å, with the crystal's lattice held. The interstitial and its saddles were then relaxed again in a cell of 168 atoms (12.4 Å), whose energies are given. The potential has no notion of charge. The interstitial can rest in several forms. Form A is at (0.22, 0.25, 0.80), with 1 Al at 1.79 Å, 2 Ca at 2.20 Å and 1 O at 1.39 Å. Form B, which is 0.26 eV higher, is at (0.17, 0.62, 0.30), with 1 Al at 1.82 Å, 2 Ca at 2.13 to 2.36 Å and 1 O at 1.43 Å. Form C, which is 0.26 eV higher, is at (0.24, 0.59, 0.39), with 2 Al at 1.86 to 1.92 Å and 1 O at 1.43 Å. Form D, which is 0.71 eV higher, is at (0.05, 0.14, 0.24), with 1 Al at 1.77 Å, 1 Ca at 2.11 Å and 1 O at 1.40 Å. Form E, which is 0.82 eV higher, is at (0.10, 0.75, 0.10), with 1 Al at 1.79 Å, 2 Ca at 2.12 Å and 1 O at 1.40 Å. Energies are counted from the interstitial's lowest form. The interstitial's lowest hops are one from form C to form C, of 0.72 Å, with its saddle at 0.54 eV; one from form B to form C, of 0.72 Å, at 0.77 eV; one from form A to form C, of 0.80 Å in the ac plane, at 0.98 eV; one from form C to form E, in which 2 atoms move, but not in step, by 2.66 and 0.84 Å, at 1.06 eV; one from form B to form C, of 2.48 Å, at 1.06 eV. Of 71 candidate hops, 32 were followed to a saddle. The search dropped 11 of the 71 beforehand, for lying over about 5 eV halfway or for sliding to another resting place. As the potential relaxes them, without DFT, the hops that it followed to a saddle cross the crystal along b at 1.06 eV, which is at best an upper limit. That figure doesn't count as a value. As the potential relaxes it, a form of the interstitial has equivalent places 0.7 Å apart, which the search counts as one. No saddle was sought for the step between them, so if the path needs that step, the barrier may be higher. Halfway along, and roughly relaxed by the potential in the smaller cell, one hop whose saddle wasn't reached lies at 0.53 eV. The search broke down there, so that is no result. Its band had its highest image at 1.44 eV when given up, which is no result either. The search was then repeated with PET-OMat as the potential. As the potential relaxes them, without DFT, the hops that it followed to a saddle cross the crystal along b at 1.00 eV, which is at best an upper limit. That figure doesn't count as a value. As the potential relaxes it, a form of the interstitial has equivalent places 0.7 Å apart, which the search counts as one. No saddle was sought for the step between them, so if the path needs that step, the barrier may be higher. Halfway along, and roughly relaxed by the potential in the smaller cell, one hop whose saddle wasn't reached lies at 0.45 eV (though its saddle is probably over 0.61). The search broke down there, so that is no result. Its band had its highest image at 1.26 eV when given up, which is no result either. Every barrier, place, length and energy here, but the perfect crystal's, comes from structures that the learned potential relaxed and DFT didn't. Fixed settings of the search for hops, unless a run says otherwise: BFGS relaxes the defect's forms to 0.015 eV/Å or for 150 steps, whichever comes first. Each hop is first relaxed halfway along, in up to 5 of the roomiest ways past the atoms in between. Only hops that may bear on a barrier, and a few more, get a band, by one of those ways. Another way gets one only if its middle lies below that band's top, so a lower way can be missed. A band starts with 5 to 9 images between its ends, and has springs of 1 eV/Å² and the improved tangent. FIRE moves it to 0.3 eV/Å or for 25 steps, and then, with its top image climbing and looser limits for the others, to 0.04 eV/Å or for 80 steps. A band that passes a resting place is split there. A top image that hasn't settled is then moved on its own, by BFGS. A hop is given up if its ends relax to other places, if over 0.12 eV/Å is left on its top image, or if an atom jumps over 2.2 Å between images. In a larger cell BFGS relaxes each form and saddle to 0.01 eV/Å or for 110 steps, with a saddle kept from moving along its unstable mode, or along its band if none is found. It counts as lost there if its fastest atom's distance to one of its 4 nearest neighbours changes by over 0.3 Å. Any band still running 120 minutes into the search is stopped, and so is any relaxation at 180 minutes. Fixed settings of the denser bands in PET-MAD: up to 12 hops that still have no saddle, and may decide the easiest path or the barrier that was asked for, get such bands from two starts, and keep the lower. Those have 7 to 35 images between their ends, whatever number the run has set, and springs of 5 eV/Å². FIRE moves them whole for up to 250 steps, and only then do their top images climb, by BFGS. They are given up 220 minutes into the search, and in this potential the search's other two limits on time are 180 minutes longer than usual. Within one search, any second potential only recalculates the energies, with no atom moved, and its figures aren't given here.", "The remaining notes are on the crystal's structure and ground state.", "The crystal lies 32 meV per atom above another structure of this formula, one from the Materials Project in space group P2_1/m."]}, "run_times": {"this_calculation": ["The learned potential PET-MAD, relaxations and nudged elastic bands for an interstitial's hops, then single points of the smaller cell in PET-OMat (85 atoms, at least 32 paths, minima and saddles relaxed again with 169 atoms): 5.0 h on 16 vCPUs (AMD EPYC).", "The learned potential PET-OMat, relaxations and nudged elastic bands for an interstitial's hops, then single points of the smaller cell in PET-MAD (85 atoms, at least 45 paths, minima and saddles relaxed again with 169 atoms): 4.4 h on 16 vCPUs (AMD EPYC).", "Together these used 150 vCPU-hours."]}}